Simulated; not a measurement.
{"material": "amorphous SiO₂/largely crystalline HfO₂ with an oxide layer of 50% Sn and 50% Sr", "family": "dipole layers between amorphous silica and largely crystalline hafnia", "design": {"dopant": "Sr", "codopant": "Sn", "share": 50}, "added_cations_1e14_per_cm2": {"Sn": 3.63, "Sr": 3.63}, "method": "Learned potentials made this structure. NEP89 quenched the two films, and PET-MAD relaxed them, and then, with every mass set to 25 u, melted the middle of the stack at 5000 K, held it at 3200 K for 4.5 ps, cooled it to 1400 K in 9 ps and then to 100 K, and relaxed it. r²SCAN at 500 eV (PAW, Γ point, dipole correction) then relaxed it for up to 12 steps, towards 0.12 eV/Å. Atoms tagged 0 stayed where the potentials put them, and those tagged 2 moved as one body. The undoped stacks' and crystalline oxides' values were calculated beforehand in the DFT code, with the same PAW files. A threshold shift is the vacuum step of a blank, which is the same stack with a layer of HfO₂, less this stack's.", "check_against_measurements": "This method missed its check: for six elements, differences between mean shifts were 0.32 V off, where 0.25 was allowed and predicting no change gives 0.44. That supports a large change's direction, and not its size. The other quantities are unchecked. No measured shift was compared for Sn. Measured with Sr alone, in other stacks: the most negative of five caps of unknown dose (Kirsch et al., Applied Physics Letters, 2008), whose shifts were 0.25 to 0.6 V in size (Sivasubramani et al., VLSI Symposium 2007).", "limits": "There is no silicon channel, gate metal or fixed charge, and the layer was put at the interface by hand. The potentials have no explicit long-range electrostatics. PET-MAD's energies favour large dipoles more than r²SCAN's do, so it probably exaggerates differences between layers. The slab's free faces can set its gap. The melt's height is fixed by an assumed volume for each oxide, which the added thickness mostly repeats.", "note": "This is one small glass. Its step scatters from glass to glass by 0.6 to 1.2 V, depending on the layer, so only the mean of many is a prediction. A state's shares are as the DFT code divides it among the atoms, and another division would give other shares.", "zero_of_the_shifts": "The blank only adds HfO₂ to HfO₂, which should shift nothing, yet its vacuum step lies 0.26 ± 0.05 V from that of the stack with no layer, for an unknown cause. So the zero of these shifts is unsure by about that much, and those from the blank were mostly more negative than the measured ones.", "threshold_shift_of_all_cells_V": {"mean": -0.624, "standard_error": 0.077, "cells": 123, "mean_from_the_stack_with_no_layer": -0.378}, "r2SCAN": {"vacuum_step_hafnia_less_silica_eV": -1.089, "slab_gap_eV": 3.398, "highest_filled_state_shares": {"Si": 0.0, "O": 0.94, "Hf": 0.05, "Sr": 0.0, "Sn": 0.01}, "lowest_empty_state_shares": {"Si": 0.0, "O": 0.58, "Hf": 0.07, "Sr": 0.01, "Sn": 0.33}, "threshold_shift_V": -0.39, "largest_force_left_eV_per_angstrom": 0.076, "dopants": {"Sn": {"effective_coordination_number": 5.42, "oxygen_bond_angstrom": 2.045, "share_of_its_oxygens_on_Si": 0.24, "share_of_its_oxygens_on_Hf": 0.71}, "Sr": {"effective_coordination_number": 4.72, "oxygen_bond_angstrom": 2.504, "share_of_its_oxygens_on_Si": 0.81, "share_of_its_oxygens_on_Hf": 0.25}}, "Si_O_Si_bridges": 42, "oxygens_on_one_Si": 12, "O_O_bonds": 0}, "structure_from_the_learned_potentials": {"cell_angstrom": [10.5, 10.5, 29.0], "elements": "Si O Si O O O O O O Si O O Si O O O Si O O O Si O O O Si O O O O O Si O Si Si Si Si Si Si O O O O O Si Si O O O Si O O Si O Si Si O O Si O Si O O O O Si O O O O O Si O O Hf O O O O O O O O Hf Hf O Hf O O Hf O O O O O O O O O Hf Hf Hf Hf Hf Hf Hf O Hf O O O O O Hf Hf Hf Hf O O O Hf O O O Hf O O O Hf O O O O O Hf Hf O O O O Hf O Hf O O Sr O O Sr Sn O O Sr O Sr Sn O O Sn O O Sn O O O", "tags": "00101001100001000111111100000101000011100011011011010110011001000110111021122122111211212121211222121211122111121121221122221122221212211212122111111111111111111111", "positions_angstrom": [[4.132, 8.754, 6.005], [2.688, 8.373, 5.303], [0.808, 0.977, 11.459], [7.721, 10.191, 6.366], [9.978, 0.445, 10.674], [3.812, 10.216, 6.612], [1.936, 1.716, 6.123], [3.912, 3.283, 10.19], [7.828, 7.197, 9.945], [5.612, 3.394, 6.717], [0.353, 2.418, 8.213], [10.269, 0.332, 6.719], [8.254, 7.881, 8.54], [9.275, 3.11, 10.367], [8.756, 3.938, 7.975], [3.432, 5.638, 8.423], [9.342, 2.672, 8.806], [2.234, 1.284, 10.729], [1.428, 1.672, 16.451], [6.423, 2.928, 10.787], [4.049, 8.146, 11.25], [5.756, 5.393, 10.069], [6.981, 6.041, 12.302], [1.761, 6.105, 10.294], [0.407, 1.832, 6.675], [3.043, 1.366, 8.392], [9.001, 9.326, 8.523], [4.945, 4.82, 6.293], [0.233, 7.231, 5.624], [0.552, 7.439, 12.045], [9.237, 6.753, 6.063], [3.374, 8.1, 9.773], [8.638, 3.799, 6.348], [2.546, 6.866, 9.048], [3.883, 5.871, 6.868], [1.753, 7.31, 6.15], [1.8, 6.438, 11.947], [2.735, 5.083, 14.608], [4.806, 0.87, 10.299], [9.83, 2.774, 5.847], [2.514, 5.866, 5.973], [5.71, 3.415, 8.321], [0.533, 2.463, 12.129], [3.437, 9.296, 13.8], [7.04, 8.724, 6.147], [3.658, 6.254, 15.2], [1.128, 10.435, 12.604], [8.46, 1.379, 8.328], [5.447, 3.834, 9.842], [8.622, 1.629, 12.518], [4.424, 7.41, 6.893], [8.646, 0.243, 11.657], [5.634, 8.903, 5.342], [6.605, 6.568, 10.856], [9.46, 2.957, 12.003], [9.16, 6.843, 7.686], [8.917, 5.226, 5.635], [3.499, 1.716, 9.864], [8.81, 9.419, 12.564], [3.354, 1.25, 6.824], [6.888, 8.104, 7.668], [3.351, 6.962, 12.112], [7.098, 3.296, 6.051], [4.581, 2.198, 6.312], [8.854, 0.055, 7.478], [5.662, 3.018, 17.728], [1.618, 4.816, 15.86], [1.863, 7.658, 7.77], [5.538, 1.619, 12.785], [5.639, 7.89, 11.12], [6.016, 1.379, 11.295], [8.114, 7.74, 5.4], [9.316, 1.426, 23.643], [9.442, 10.016, 19.416], [8.736, 4.905, 20.106], [6.507, 1.424, 23.693], [9.317, 4.928, 23.64], [0.542, 6.416, 18.428], [1.577, 3.175, 21.881], [4.072, 8.424, 23.644], [0.182, 8.522, 19.942], [0.552, 3.605, 18.51], [4.42, 6.54, 19.597], [0.111, 10.173, 23.27], [10.363, 10.211, 14.98], [4.343, 3.158, 19.537], [4.067, 1.431, 23.639], [5.57, 4.87, 19.473], [7.944, 1.425, 22.17], [2.956, 1.612, 20.07], [4.108, 6.674, 21.684], [5.495, 8.261, 19.77], [9.323, 8.426, 23.643], [8.248, 3.177, 17.96], [7.762, 6.311, 18.31], [4.064, 4.928, 23.644], [6.506, 4.924, 23.694], [4.102, 3.182, 21.684], [9.459, 3.098, 19.602], [5.361, 6.675, 23.27], [4.18, 7.754, 16.328], [2.696, 4.926, 22.168], [1.698, 1.71, 18.408], [9.332, 6.801, 19.54], [6.86, 8.23, 18.109], [6.827, 3.175, 21.88], [0.114, 6.675, 23.265], [2.979, 4.922, 20.002], [8.049, 8.483, 20.062], [8.132, 1.447, 20.025], [2.334, 8.498, 16.595], [9.353, 3.174, 21.686], [9.125, 9.082, 16.199], [1.633, 10.32, 15.905], [7.944, 4.925, 22.169], [4.271, 9.976, 19.431], [9.356, 10.174, 21.686], [1.258, 4.926, 23.691], [0.074, 1.265, 19.51], [1.582, 8.295, 18.488], [1.257, 1.424, 23.697], [6.513, 8.426, 23.695], [6.83, 10.174, 21.878], [5.356, 3.175, 23.268], [3.756, 3.918, 14.21], [2.625, 10.352, 18.262], [6.832, 6.676, 21.883], [5.364, 10.173, 23.268], [1.58, 10.176, 21.881], [4.107, 10.172, 21.687], [2.942, 8.365, 20.0], [9.357, 6.676, 21.683], [0.255, 9.82, 17.572], [2.699, 8.426, 22.17], [2.693, 1.426, 22.17], [7.913, 10.426, 17.853], [3.065, 3.285, 18.008], [1.583, 6.677, 21.876], [9.044, 8.22, 17.964], [0.107, 3.174, 23.27], [7.209, 8.556, 16.079], [7.949, 8.425, 22.171], [1.264, 8.424, 23.693], [9.534, 7.75, 14.762], [6.343, 3.988, 13.536], [7.279, 4.722, 15.692], [5.028, 9.308, 17.608], [3.162, 2.013, 13.139], [6.972, 1.609, 18.325], [9.043, 4.082, 13.034], [3.214, 0.199, 14.626], [7.026, 7.995, 13.694], [2.026, 8.562, 14.131], [9.677, 4.454, 15.257], [0.141, 8.82, 13.383], [3.071, 6.653, 18.032], [5.384, 1.205, 19.475], [6.691, 4.804, 17.561], [7.186, 0.278, 10.95], [1.764, 5.383, 13.239], [1.915, 4.968, 17.925], [5.501, 6.668, 17.517], [4.708, 8.585, 14.528], [3.813, 9.464, 12.199]]}, "structure_after_r2SCAN": {"cell_angstrom": [10.5, 10.5, 29.0], "elements": "Si O Si O O O O O O Si O O Si O O O Si O O O Si O O O Si O O O O O Si O Si Si Si Si Si Si O O O O O Si Si O O O Si O O Si O Si Si O O Si O Si O O O O Si O O O O O Si O O Hf O O O O O O O O Hf Hf O Hf O O Hf O O O O O O O O O Hf Hf Hf Hf Hf Hf Hf O Hf O O O O O Hf Hf Hf Hf O O O Hf O O O Hf O O O Hf O O O O O Hf Hf O O O O Hf O Hf O O Sr O O Sr Sn O O Sr O Sr Sn O O Sn O O Sn O O O", "tags": "00101001100001000111111100000101000011100011011011010110011001000110111021122122111211212121211222121211122111121121221122221122221212211212122111111111111111111111", "positions_angstrom": [[4.132, 8.754, 6.005], [2.688, 8.373, 5.303], [0.902, 1.034, 11.405], [7.721, 10.191, 6.366], [10.045, 0.522, 10.647], [3.812, 10.216, 6.612], [1.936, 1.716, 6.123], [3.976, 3.312, 10.201], [7.897, 7.189, 9.952], [5.612, 3.394, 6.717], [0.353, 2.418, 8.213], [10.269, 0.332, 6.719], [8.254, 7.881, 8.54], [9.318, 3.13, 10.349], [8.756, 3.938, 7.975], [3.432, 5.638, 8.423], [9.342, 2.672, 8.806], [2.321, 1.349, 10.728], [1.885, 1.638, 16.403], [6.507, 2.942, 10.76], [4.131, 8.154, 11.179], [5.818, 5.405, 10.066], [7.049, 6.083, 12.309], [1.79, 6.109, 10.305], [0.407, 1.832, 6.675], [3.043, 1.366, 8.392], [9.001, 9.326, 8.523], [4.945, 4.82, 6.293], [0.233, 7.231, 5.624], [0.628, 7.371, 12.128], [9.237, 6.753, 6.063], [3.404, 8.099, 9.733], [8.638, 3.799, 6.348], [2.546, 6.866, 9.048], [3.883, 5.871, 6.868], [1.753, 7.31, 6.15], [1.912, 6.427, 11.945], [3.04, 5.138, 14.57], [4.901, 0.911, 10.219], [9.83, 2.774, 5.847], [2.514, 5.866, 5.973], [5.71, 3.415, 8.321], [0.62, 2.503, 12.1], [3.637, 9.334, 13.714], [7.04, 8.724, 6.147], [3.992, 6.314, 15.097], [1.265, 10.461, 12.5], [8.46, 1.379, 8.328], [5.508, 3.844, 9.843], [8.703, 1.717, 12.523], [4.424, 7.41, 6.893], [8.733, 0.328, 11.658], [5.634, 8.903, 5.342], [6.67, 6.568, 10.85], [9.557, 3.027, 11.974], [9.16, 6.843, 7.686], [8.917, 5.226, 5.635], [3.581, 1.753, 9.831], [8.964, 9.507, 12.554], [3.354, 1.25, 6.824], [6.888, 8.104, 7.668], [3.45, 6.973, 12.059], [7.098, 3.296, 6.051], [4.581, 2.198, 6.312], [8.854, 0.055, 7.478], [6.098, 2.999, 17.613], [1.945, 4.889, 15.818], [1.863, 7.658, 7.77], [5.59, 1.628, 12.749], [5.714, 7.898, 11.047], [6.077, 1.402, 11.262], [8.114, 7.74, 5.4], [9.818, 1.403, 23.558], [9.885, 10.014, 19.327], [9.225, 4.889, 20.028], [7.009, 1.4, 23.608], [9.818, 4.905, 23.556], [0.95, 6.407, 18.313], [2.079, 3.152, 21.797], [4.574, 8.401, 23.559], [0.619, 8.508, 19.821], [1.043, 3.592, 18.541], [4.846, 6.526, 19.506], [0.613, 10.15, 23.185], [10.604, 10.26, 14.92], [4.801, 3.154, 19.435], [4.569, 1.408, 23.554], [6.008, 4.845, 19.387], [8.446, 1.402, 22.086], [3.442, 1.6, 19.978], [4.61, 6.651, 21.6], [5.938, 8.245, 19.719], [9.824, 8.403, 23.559], [8.649, 3.2, 17.926], [8.145, 6.284, 18.303], [4.566, 4.905, 23.56], [7.008, 4.901, 23.61], [4.604, 3.158, 21.6], [9.908, 3.083, 19.523], [5.863, 6.652, 23.185], [4.598, 7.785, 16.25], [3.197, 4.903, 22.084], [2.158, 1.714, 18.346], [9.775, 6.782, 19.444], [7.246, 8.176, 18.076], [7.329, 3.152, 21.796], [0.616, 6.652, 23.181], [3.435, 4.92, 19.914], [8.512, 8.475, 19.964], [8.587, 1.407, 19.931], [2.782, 8.555, 16.5], [9.855, 3.151, 21.602], [9.374, 9.156, 16.161], [1.9, 10.296, 15.829], [8.446, 4.902, 22.085], [4.684, 9.977, 19.374], [9.858, 10.15, 21.601], [1.759, 4.902, 23.607], [0.517, 1.24, 19.4], [2.034, 8.299, 18.405], [1.758, 1.401, 23.612], [7.015, 8.403, 23.611], [7.332, 10.151, 21.793], [5.858, 3.152, 23.183], [4.032, 3.972, 14.132], [2.978, 10.297, 18.296], [7.334, 6.653, 21.799], [5.866, 10.15, 23.184], [2.082, 10.152, 21.797], [4.608, 10.149, 21.602], [3.398, 8.313, 19.921], [9.858, 6.653, 21.599], [0.62, 9.781, 17.467], [3.201, 8.403, 22.085], [3.195, 1.402, 22.086], [8.346, 10.434, 17.741], [3.514, 3.307, 17.906], [2.085, 6.654, 21.791], [9.422, 8.153, 17.817], [0.609, 3.151, 23.185], [7.471, 8.559, 16.022], [8.45, 8.402, 22.086], [1.765, 8.4, 23.608], [9.758, 7.791, 14.689], [6.593, 3.964, 13.561], [7.665, 4.868, 15.603], [5.399, 9.299, 17.571], [3.222, 2.106, 13.132], [7.416, 1.61, 18.244], [9.185, 4.228, 12.901], [3.437, 0.24, 14.511], [7.202, 8.087, 13.611], [2.211, 8.617, 14.068], [10.035, 5.316, 14.812], [0.317, 8.898, 13.318], [3.475, 6.66, 17.932], [5.84, 1.194, 19.379], [7.141, 4.781, 17.479], [7.271, 0.307, 10.972], [1.947, 5.388, 13.256], [2.322, 4.966, 17.845], [5.899, 6.651, 17.46], [4.939, 8.653, 14.414], [3.929, 9.482, 12.102]]}, "run_times": ["melt and quench of 2 cells with the learned potential PET-MAD, 64 runs (164 atoms): 2,154 to 6,388 s each on 4 vCPUs (AMD EPYC, Intel Xeon).", "r²SCAN relaxation, 127 runs (164 atoms): 113 to 1,072 s each on 16 vCPUs (AMD EPYC, Intel Xeon).", "HSE06 single point, 3 runs (164 atoms): 432 to 1,224 s each on 16 vCPUs (AMD EPYC, Intel Xeon)."]}